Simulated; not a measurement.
{"formula": "Cu2O(SeO3)", "space_group": "P2_1/c", "property": "band gap", "method": {"name": "HSE06, without phonons or spin–orbit coupling", "program": "dft", "known_error": "In our tests on nine magnetic oxides of copper, HSE06's gap was always wider than the measured one, by 1.4 eV on average."}, "notes": ["HSE06's band edges were sought on its k-mesh, at points where the ground state's bands lie at or near their edges, and where its own levels pointed to a narrower gap. So a place that symmetry doesn't fix is usually taken from those bands, and is only rough.", "Excitations within a partly filled d shell can absorb light far below this gap.", "Coordinates of k are in the reciprocal axes of the conventional cell.", "The remaining notes are on the crystal's structure and ground state.", "r²SCAN can choose the wrong magnetic order, or give one to a crystal that really has none."], "structure": {"cell": {"a": 6.98, "b": 5.97, "c": 10.757, "beta": 128.04}, "sites": [["Cu", "2a", 0, 0, 0], ["Cu", "2b", 0.5, 0, 0], ["Cu", "4e", 0.0063, 0.2039, 0.2582], ["Se", "4e", 0.3334, 0.5769, 0.0972], ["O", "4e", 0.0884, 0.5626, 0.8974], ["O", "4e", 0.1526, 0.0331, 0.8996], ["O", "4e", 0.2357, 0.7162, 0.6551], ["O", "4e", 0.4534, 0.2142, 0.4022]], "relaxed_in": "r²SCAN", "starting_structure": "a calculated one from the Materials Project"}, "values": {"band_gap_eV": 3.46, "gap_type": "indirect", "valence_top_at": "near k = (0.33, 0.5, 0.17)", "conduction_bottom_at": "zone-boundary point k = (0, 0.5, 0)", "least_direct_gap_eV": 3.56, "least_direct_gap_at": "near k = (0.33, 0.5, −0.33)", "sizes_of_the_largest_moments_within_atomic_spheres_μB": {"Cu": 0.74, "O": 0.15}}, "measured": ["Measured on Cu2OSeO3 (cubic chiral, P213): band gap 2.5 eV (single crystal, 15 K, spectroscopic ellipsometry).", "Measured on Cu2OSeO3 (P213): optical gap 2.5 eV (roughly, the onset of charge-transfer excitations, at 15 K, by spectroscopic ellipsometry, on a single crystal).", "Measured on Cu2OSeO3 (P213): ordered moment 0.61 μB (for Cu, total ordered moment per Cu, two-sublattice ferrimagnetic model, neutron powder diffraction)."], "ground_state": {"method": "r²SCAN", "program": "dft", "energy_above_hull_meV_per_atom": 0, "band_gap_eV": 1.2, "magnetic_order": "antiferromagnetic"}, "run_times": {"this_property": ["HSE06 single point with band energies (28 atoms, 24 k-points, bands at 2 k-points, spin-polarised): 1.8 min on 16 vCPUs (AMD EPYC)."]}}